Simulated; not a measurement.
{"film": "amorphous Al–Sn–Zn oxide (Al:Sn:Zn = 1:2:4)", "atoms_in_a_cell": {"Al": 10, "Sn": 20, "Zn": 40, "O": 95}, "method": "Plane-wave PAW calculations in our DFT code, on periodic amorphous cells of 52 to 72 metal atoms, which a learned potential quenched and r²SCAN relaxed. The other methods are single points there, and the nuclei are at rest. DD-PBE0 has 1/ε∞ of exact exchange, and HISS is a double range-separated hybrid. DD-RSH-CAM has Thomas and Fermi's range here, counting any filled outer d shells, which isn't fitted to ε(q) as the published method's is. In the gaps that share is 0.287 and that range 1.28 Å⁻¹, while for ε∞ DD-PBE0's share is 1.11 over r²SCAN's ε∞ of the cell. The structures are from the one k-point (¼, ¼, ¼), and the levels and masses from a 2×2×2 mesh that includes Γ. Permittivities are by perturbation theory, with the field on a shifted 2×2×2 mesh in r²SCAN, and at that one k-point in DD-PBE0, which lowered a hybrid's ε∞ by 1% in a cell of InGaZnO₄. The middle of the smooth cutoff is at 540 eV, or 510 in the hybrids and 570 in TASK, and the ageing's trials were at 330.", "film's_making": "The film is modelled by 6 cubic and periodic cells of 165 atoms, with no surface and no hydrogen of their own. They're fully oxidised (Al at +3, Sn at +4, Zn at +2), so no cation dopes them, and they have no carriers. A learned potential cooled each from a melt, at 30 K/ps from 1,900 to 700 K, at no pressure. Its cations began mixed at random, and cells so small can't show whether they would separate. r²SCAN relaxed the cells to zero pressure, though a cube keeps a shear stress, mostly of 1 to 2 GPa, and aged them: it put a vacancy (neutral, and +2) or a proton at each O, or a hydride beside each metal atom, relaxed, undid that and relaxed again, and kept forms that were over 0.04 eV lower with no O–O or metal–metal bond. A wider search can still find lower ones. A sputtered or ALD film isn't made so, and its structure may differ.", "definitions": "The gap is from the highest filled level to the lowest empty one. The former is a localised tail state, so it isn't a Tauc gap. An edge's zero is the electrostatic potential within 0.5 Å of the O nuclei, less the free atom's, as a mean. It depends on the PAW datasets, so only changes between films in one method mean anything. Those aren't band offsets, since the zero moves with O's neighbours, as a core level does. The mass is the mean of three at the conduction band's minimum, with no carriers. The ions' part is harmonic and at fixed strain, and one soft mode can raise it greatly, so a film's is its cells' median. A metal atom is bonded to each O within 2.35 Å for Al, 2.6 Å for Sn and 2.5 Å for Zn. The number of atoms that a state is spread over is the inverse of the sum of their shares' squares. Bragg strength is the mean of the three largest |⟨exp(ik·r)⟩|², and crystal-like atoms are counted by Steinhardt's q₆, each for the more ordered of the cations and the anions. A cell that passed 0.35 or 25% was dropped.", "known_errors": "The following tests are of the same methods in amorphous In–Ga–Zn oxides, and not in this film. In one cell of InGaZnO₄, Γ alone gave gaps within 0.05 eV (1.1%) of this mesh's in r²SCAN, TASK, HSE06, PBE0, DD-RSH-CAM and G₀W₀, and finer meshes raised r²SCAN's ε∞ by 0.4%. G₀W₀'s gap there, at Γ, was 21% wider from HSE06 than from r²SCAN. Before any ageing, eight cells of InGaZnO₄ that were three times as large had mean gaps at Γ 11 ± 4% narrower in r²SCAN and 7 ± 2% in HSE06 than eight of 168 atoms (with standard errors). So the gap isn't converged in size, probably since a larger cell holds a deeper tail state. In r²SCAN those cells were 1.3 ± 0.8% denser, and their mean bonds 0.1 to 0.2% longer. For ten cells drawn at random across the films, r²SCAN in VASP (at 600 eV, with its own PAW datasets) gave gaps at Γ 1.2 to 2.7% narrower than our DFT code's, and pressures of 0.8 to 1.1 GPa, which our DFT code's stiffnesses turn into 0.8 to 1.2% more volume. With harder datasets, at 750 eV and Γ alone, one of them had −0.6 GPa.", "lab_check": "Measured amorphous oxides with Sn, Si or Mg were compared with the nearest of our films, or with a mean of two. Films with W, Al, Hf or any other added cation weren't checked, nor were any masses, edges or permittivities. Four densities, of In–Si and In–Sn oxides, were 7.2% off in r²SCAN (root mean square), and their changes by 60% of the measured ones, which misses our bars of 5 and 50%. In–Si's three were 5 to 9% too high and In–Sn's 4% too low, but they were measured in different ways. With no bar set, ours were 16 and 21% denser than an ALD Sn–Zn oxide and SnO₂ from solution. The peaks of nine In–O, Sn–O and Zn–O bond lengths were 0.8% off (root mean square), within our bar of 2%. Against six measured gaps of oxides with Sn or Mg, HSE06's were 17 to 45% too narrow (31% on average), which misses our bar of 15%, r²SCAN's 63% and TASK's 36%, while DD-RSH-CAM's were on average 18% too wide. HISS's and DD-PBE0's were 12 and 15% off, either way (root mean squares). No method gave the changes from film to film better than guessing none, though the papers' ways of reading a gap differ by about as much as their films do. A measured gap is an extrapolated onset, which leaves out the tail states that set these.", "network_in_r²SCAN": {"percent_of_atoms_by_their_number_of_bonds": {"Al": {"4": 65, "5": 32, "6": 3}, "Sn": {"5": 29, "6": 70, "7": 1}, "Zn": {"3": 2, "4": 66, "5": 30, "6": 2}, "O": {"2": 1, "3": 51, "4": 47, "5": 1}}, "bonds'_quartiles_Å": {"Al–O": [1.764, 1.789, 1.852], "Sn–O": [2.021, 2.059, 2.113], "Zn–O": [1.945, 2.001, 2.08]}, "percent_of_linked_polyhedra_that_share": {"a corner": 79, "an edge": 21, "a face": 0}, "radius_of_a_cell's_widest_void_to_the_nuclei_Å": 2.6, "Bragg_strength": 0.18, "percent_of_crystal-like_atoms": 2, "mean_Bader_charges_e": {"Al": 2.58, "Sn": 2.53, "Zn": 1.32, "O": -1.36}}, "edge_states_in_HSE06": {"highest_filled": {"atoms_that_it_is_spread_over": 12, "percent_on": {"Al": 0, "Sn": 1, "Zn": 14, "O": 85}}, "lowest_empty": {"atoms_that_it_is_spread_over": 140, "percent_on": {"Al": 3, "Sn": 20, "Zn": 26, "O": 52}}}, "warnings_on_these_values": ["permittivities: soft_polar_mode (in 6 of 6 cells)", "DD-PBE0's ε∞: coarse_field_mesh (in 6 of 6 cells)"], "values": {"gap, in eV": {"mean": {"r²SCAN": 1.53, "TASK": 2.45, "HSE06": 2.68, "HISS": 3.6, "DD-PBE0": 3.75, "DD-RSH-CAM": 4.56}, "standard_deviation_over_cells": {"r²SCAN": 0.06, "TASK": 0.09, "HSE06": 0.06, "HISS": 0.07, "DD-PBE0": 0.06, "DD-RSH-CAM": 0.05}}, "valence edge against a reference at the O atoms, in eV": {"mean": {"r²SCAN": -10.09, "TASK": -10.58, "HSE06": -10.93, "HISS": -11.95, "DD-PBE0": -11.62, "DD-RSH-CAM": -12.44}, "standard_deviation_over_cells": {"r²SCAN": 0.08, "TASK": 0.1, "HSE06": 0.07, "HISS": 0.08, "DD-PBE0": 0.07, "DD-RSH-CAM": 0.06}}, "conduction edge against a reference at the O atoms, in eV": {"mean": {"r²SCAN": -8.55, "TASK": -8.12, "HSE06": -8.25, "HISS": -8.35, "DD-PBE0": -7.87, "DD-RSH-CAM": -7.88}, "standard_deviation_over_cells": {"r²SCAN": 0.03, "TASK": 0.05, "HSE06": 0.04, "HISS": 0.04, "DD-PBE0": 0.04, "DD-RSH-CAM": 0.04}}, "electron's effective mass, in m₀": {"mean": {"r²SCAN": 0.271, "TASK": 0.332, "HSE06": 0.291}, "standard_deviation_over_cells": {"r²SCAN": 0.005, "TASK": 0.008, "HSE06": 0.005}}, "optical permittivity ε∞": {"mean": {"r²SCAN": 3.89, "DD-PBE0": 3.48}, "standard_deviation_over_cells": {"r²SCAN": 0.03, "DD-PBE0": 0.03}}, "ions' part of the static permittivity": {"median": {"r²SCAN": 8.9}, "standard_deviation_over_cells": {"r²SCAN": 1.3}}, "density, in g/cm³": {"mean": {"r²SCAN": 5.56}, "standard_deviation_over_cells": {"r²SCAN": 0.06}}, "mean Al–O bond, in Å": {"mean": {"r²SCAN": 1.814}, "standard_deviation_over_cells": {"r²SCAN": 0.012}}, "mean Sn–O bond, in Å": {"mean": {"r²SCAN": 2.075}, "standard_deviation_over_cells": {"r²SCAN": 0.008}}, "mean Zn–O bond, in Å": {"mean": {"r²SCAN": 2.026}, "standard_deviation_over_cells": {"r²SCAN": 0.013}}, "mean number of bonds of Al": {"mean": {"r²SCAN": 4.38}, "standard_deviation_over_cells": {"r²SCAN": 0.1}}, "mean number of bonds of Sn": {"mean": {"r²SCAN": 5.72}, "standard_deviation_over_cells": {"r²SCAN": 0.16}}, "mean number of bonds of Zn": {"mean": {"r²SCAN": 4.33}, "standard_deviation_over_cells": {"r²SCAN": 0.08}}, "mean number of bonds of O": {"mean": {"r²SCAN": 3.49}, "standard_deviation_over_cells": {"r²SCAN": 0.04}}}, "ageing_in_r²SCAN": {"trials": 4756, "distinct_lower_forms_found,_summed_over_their_rounds": 34, "lower_forms_taken": 14, "each_cell's_fall_in_energy_eV": [0.28, 0.0, 0.0, 1.25, 1.38, 1.72], "like_trials_afterwards_at_random_sites": 144, "falls_of_over_0.04_eV_in_those": []}, "note_on_the_runs": "A run of the ageing, or of its test, holds up to about 50 relaxations, of which only the longest gives the steps and atoms below. A figure in a warning there is one run's.", "run_times": ["anneals by molecular dynamics, and relaxations with a learned potential, and not DFT, 3 runs (165 atoms): 97 to 945 s each on one shared H100.", "r²SCAN relaxation of the atoms and the volume, in our DFT code, 17 runs (165 atoms): 29 to 109 s each on 16 vCPUs (AMD EPYC).", "rough r²SCAN relaxations that age the cell, in our DFT code, 1593 runs (164 to 166 atoms): 83 to 2,949 s each on 8 vCPUs (AMD EPYC, Intel Xeon).", "r²SCAN relaxations of the ageing's lower forms, in our DFT code, 11 runs (165 atoms): 31 to 520 s each on 16 vCPUs (AMD EPYC, Intel Xeon).", "permittivities by perturbation theory, in r²SCAN and then DD-PBE0, in our DFT code, 6 runs (165 atoms): 74 to 92 s each on one H100.", "single points in r²SCAN, TASK, HSE06, HISS, DD-PBE0, DD-RSH-CAM, with the search for lower states, in our DFT code, 6 runs (165 atoms): 165 to 231 s each on one H100.", "effective masses by perturbation theory, in r²SCAN, TASK and HSE06, in our DFT code, 6 runs (165 atoms): 21 to 26 s each on one H100.", "r²SCAN relaxations that test the cell's ageing, in our DFT code, 6 runs (164 to 166 atoms): 1,463 to 4,080 s each on 16 vCPUs (AMD EPYC, Intel Xeon)."]}